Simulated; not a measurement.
{"formula": "KYGe2O6", "space_group": "C2/c", "property": "spin–orbit splittings at the band edges", "method": {"name": "r²SCAN with spin–orbit coupling", "program": "dft", "known_error": "In our tests on 11 semiconductors with no atom heavier than tellurium, r²SCAN's split-off energies were typically 5% under the measured ones (in Carrier and Wei, arXiv:cond-mat/0403409), while its gaps are usually too narrow, and its spin splittings have had only one test against measurement (Sakano et al., arXiv:1205.3005)."}, "notes": ["The bands, and so the gap, were made self-consistent with spin–orbit coupling, with no atom moved.", "The crystal has an inversion, which with time reversal keeps every level twofold, so no band's spins are split.", "The remaining notes are on the crystal's structure and ground state.", "The gap in r²SCAN is typically 20 to 30% too narrow, by our tests."], "values": {"r²SCAN_gap_without_the_coupling_eV": 4.35, "r²SCAN_gap_with_the_coupling_eV": 4.35, "valence_top_at": "Γ", "conduction_bottom_at": "Γ", "valence_spin_splitting_meV": 0, "valence_spin_splitting_coefficient_α_eV_Å": 0, "conduction_spin_splitting_meV": 0, "conduction_spin_splitting_coefficient_α_eV_Å": 0}, "structure": {"cell": {"a": 10.56, "b": 9.883, "c": 5.676, "beta": 103.87}, "sites": [["K", "4e", 0, 0.1803, 0.25], ["Y", "4e", 0, 0.6093, 0.25], ["Ge", "8f", 0.2167, 0.0864, 0.7822], ["O", "8f", 0.1136, 0.4281, 0.1376], ["O", "8f", 0.1483, 0.2435, 0.7145], ["O", "8f", 0.1531, 0.0159, 0.0197]], "relaxed_in": "r²SCAN", "starting_structure": "a guess, made by putting other elements into another crystal's structure, and relaxing or resizing it with learned potentials"}, "ground_state": {"method": "r²SCAN", "program": "dft", "energy_above_hull_meV_per_atom": 0, "magnetic_order": "none"}, "notes_on_the_results": {"notes": ["Without the coupling, neither edge is a threefold level that lies clear of the other bands, so no split-off energy is given."]}, "run_times": {"this_property": ["r²SCAN+SOC single point with band energies (20 atoms, 36 k-points, with a search for the band edges over many further k-points): 10 s on 16 vCPUs (AMD EPYC)."]}}